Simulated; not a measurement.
{"formula": "Fe3Al2Si3", "space_group": "P-1", "property": "point defect", "of": {"defect": "interstitial H"}, "method": {"name": "r²SCAN supercell at one k-point, searched from several starting structures in PBEsol, corrected for its size, and set against HSE06's band edges", "program": "VASP 6.6.1, with our DFT code for the band edges and the permittivity, our DFT code for the search for higher spins, and pydefect 0.10.1 for the correction", "known_error": "Hydrogen's levels were 0.07 eV from measured ones on average in eight semiconductors; formation energies were 0.5 eV off for Schottky and Frenkel pairs, nearly all in halides, and a like calculation of neutral oxygen vacancies was 0.8 eV off."}, "notes": ["Charges from +3 to −1 were calculated, in a supercell of 80 atoms whose images lie 9.9 Å apart. There, at one mean-value k-point, away from Γ, VASP relaxed 20 defect structures with PBEsol, and then, with r²SCAN, the best at each charge that the defect held. A relaxation stops, often at its first step in the second functional, once it is predicted to gain under 4 meV more in the first or 8 meV in the second, and that gain is counted. One that runs out of steps may have up to 50 meV left. The size correction (after Kumagai and Oba) uses a static permittivity of 37 to 49 by axis, from our DFT code's perturbation theory with r²SCAN. That functional gives this crystal a direct gap of only 0.43 eV, so the permittivity is a rough one, from a coarse k-mesh that avoids the points of high symmetry.", "H₂ is taken as no richer than at 1000 K and 1 bar, and all else is at 0 K.", "Only its likeliest places were calculated, so a lower one may have been missed. Only the nearest neighbours are listed, so longer bonds may be left out. HSE06 may make the gap of a non-magnetic compound of Fe far too wide, as it does pyrite's by over 1 eV, so levels may lie nearer one edge or both than is given. The edges' error also passes into the formation energies of charged states, and of those with a shallow or localised carrier.", "The remaining notes are on the crystal's structure and ground state.", "In an intermetallic compound, boride, carbide or silicide of a transition metal, the gap in r²SCAN can be too wide as well as too narrow."], "caution": "Some of these results are doubtful; see the notes after them.", "structure": {"cell": {"a": 4.561, "b": 6.27, "c": 7.392, "alpha": 101.84, "beta": 106.79, "gamma": 100.59}, "sites": [["Fe", "2i", 0.0392, 0.2913, 0.4143], ["Fe", "2i", 0.1345, 0.3181, 0.0569], ["Fe", "2i", 0.3645, 0.028, 0.2328], ["Al", "2i", 0.0505, 0.6443, 0.272], ["Al", "2i", 0.4135, 0.6749, 0.0511], ["Si", "2i", 0.1802, 0.9771, 0.8876], ["Si", "2i", 0.2752, 0.0411, 0.5322], ["Si", "2i", 0.4582, 0.587, 0.6521]], "relaxed_in": "r²SCAN", "starting_structure": "a measured one from the Crystallography Open Database"}, "values": {"host_band_gap_eV": 1.0, "stable_charges": [1, 0], "further_charges_may_be_stable": true, "transition_levels": [{"charges": "+1/0", "above_valence_band_eV": 0.45, "below_conduction_band_eV": 0.55}], "formation_energy_with_fermi_level_at_valence_band_top_eV": {"+1": 1.0, "0": 1.45}, "formation_energy_with_fermi_level_in_mid_gap_eV": 1.45, "growth_for_these_energies": {"favours_the_defect": "most", "chemical_potentials_from_elements_at_0_K_eV": {"H": -0.71}, "in_equilibrium_with": ["H₂ gas at 1000 K and 1 bar"]}, "unpaired_electrons": {"+1": 0, "0": 1}, "capture_of_a_carrier": {"charge_before": 1, "captures": "electron", "zero_phonon_line_eV": 0.55, "relaxation_energy_eV": 0.09, "mean_phonon_energy_meV": null, "huang_rhys_factor": null, "classical_barrier_to_nonradiative_capture_eV": null, "emission_peak_if_radiative_eV": 0.46, "emission_width_at_300_K_eV": 0.16}}, "ground_state": {"method": "r²SCAN", "program": "our DFT code", "energy_above_hull_meV_per_atom": 0, "magnetic_order": "none"}, "notes_on_the_results": {"notes": ["Aligned by the mean electrostatic potential, HSE06's valence-band top lies 0.25 eV below r²SCAN's, and its conduction-band bottom 0.35 eV above r²SCAN's, whose gap is 0.40 eV with the supercell's settings. Unless it is said below, a deep level stays put while those edges move, so its depth changes by that edge's shift.", "At a charge of +1, it has 2 Fe at 1.64 to 1.68 Å, 1 Al at 1.93 Å and 1 Si at 1.96 Å. At a charge of 0, with one unpaired electron and 52% of the atoms' spin on three Fe, it has 2 Fe at 1.60 to 1.71 Å and 1 Al at 1.91 Å.", "Where a closed shell's last filled and first empty orbitals lay close in energy and were at least partly localised, our DFT code relaxed it in r²SCAN both without spin and as a triplet. For the charge of −1, where they lay 0.06 eV apart, the triplet was then relaxed in VASP too, and there it lies 0.62 eV lower than the closed shell once the spread carriers have moved with the band edges (0.27 eV lower before), and so takes its place. No state with opposed spins and no net moment was sought.", "At a charge of +1 the defect can capture an electron from the conduction-band bottom, which frees 0.55 eV. The atoms then move, by 0.7 amu^½ Å in mass-weighted distance, and give 0.09 eV to phonons, so the emission peaks at 0.46 eV. Of that relaxation, 0.03 eV is the correction for the cell's size, mostly for the ions' polarisation beyond it. The motion and its forces are only those within the cell. They relax too little within the cell for the phonons' energy to be told from noise, but by a classical estimate the band is 0.16 eV wide at half its height at 300 K. As it came, that energy is 55 meV, for a Huang–Rhys factor of 1.7, which is only for information. The two states' parabolas cross 0.57 eV up, which is the classical barrier to capture without light. Any error in HSE06's gap passes into these energies. With so little relaxation the barrier can't be told from noise either. In our tests in GaN, this method's emission peaks were 0.15 to 0.9 eV too low.", "These further numbers aren't settled. A state at a charge of −1 isn't counted, since a carrier is too loosely held for this method to be trusted on its energy. If it is counted, then by r²SCAN's own states, at +1, 0 and −1, (0/−1) lies 0.03 eV below the conduction-band bottom. A carrier in a wide orbital is counted from its band edge there, and moves with it from r²SCAN to HSE06. The energy of so spread an electron depends on the cell. At its one k-point, the perfect crystal's lowest empty level lies 0.08 eV above the conduction-band bottom."]}, "run_times": {"this_property": ["Our DFT code, r²SCAN single point (16 atoms, 60 k-points): 6 s on 4 vCPUs (AMD EPYC).", "Our DFT code, HSE06 single point with band energies (16 atoms, 96 k-points, bands at 4 k-points): 4.7 min on 16 vCPUs (Intel Xeon).", "Our DFT code, r²SCAN single point with band energies (16 atoms, 112 k-points, bands at 4 k-points): 5 s on 16 vCPUs (AMD EPYC).", "Our DFT code, r²SCAN DFPT permittivity and Born charges with their ground state (16 atoms, 45 k-points): 81 s on 16 vCPUs (AMD EPYC).", "Our DFT code, r²SCAN DFPT Γ-point phonons with their ground state (16 atoms, 45 k-points): 42 s on 16 vCPUs (Intel Xeon).", "pydefect, finite-size charge corrections, 23 runs: 2 to 3 s each on 4 vCPUs (AMD EPYC), summing to 48 s.", "Our DFT code, r²SCAN relaxation of a supercell's atoms, to compare its spins, 2 runs (81 atoms, 1 k-point): 66 s (1 step) and 12 min (spin-polarised, 3 steps) on 4 vCPUs (Intel Xeon).", "Its runs, timed or not, include those on the perfect crystal, and any on an element, but not those behind its hull of competing phases."]}}